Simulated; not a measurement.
{"formula": "CaMgSi", "space_group": "Pnma", "property": "point defect", "of": {"defect": "La on Ca's site"}, "method": {"name": "HSE06 supercell at one k-point, with the atoms held where r²SCAN left them after a search in PBEsol, and corrected for its size", "program": "VASP 6.6.1, with our DFT code for the band gap and the permittivities, and pydefect 0.10.1 for the correction", "known_error": "Twenty donors' levels were 0.13 eV from measured ones on average, but the eight deeper than 0.1 eV were 0.3 off and the worst 1.2."}, "notes": ["Charges from +1 to −1 were calculated, in a supercell of 48 atoms whose images lie 11.1 Å apart. There, at one mean-value k-point, away from Γ, VASP relaxed eight defect structures with PBEsol, and then, with r²SCAN, the best at each charge that the defect held. A relaxation stops, often at its first step in the second functional, once it is predicted to gain under 4 meV more in the first or 8 meV in the second, and that gain is counted. One that runs out of steps may have up to 50 meV left. The size correction (after Kumagai and Oba) uses a static permittivity of 24 to 28 by axis, from our DFT code's perturbation theory with r²SCAN. That functional gives this crystal a direct gap of only 0.18 eV, so the permittivity is a rough one, from a coarse k-mesh that avoids the points of high symmetry.", "Only the nearest neighbours are listed, so longer bonds may be left out.", "A shallow level's depth isn't the hybrid's own, since the model takes its mass and permittivity from the study in r²SCAN."], "caution": "Some of these results are doubtful; see the notes after them.", "structure": {"cell": {"a": 7.473, "b": 4.426, "c": 8.272}, "sites": [["Ca", "4c", 0.0189, 0.25, 0.1811], ["Mg", "4c", 0.1435, 0.25, 0.5639], ["Si", "4c", 0.271, 0.25, 0.8861]], "relaxed_in": "r²SCAN", "starting_structure": "a measured one from the Crystallography Open Database"}, "values": {"host_band_gap_eV": 0.29, "stable_charges": [1, 0], "transition_levels": [{"charges": "+1/0", "above_valence_band_eV": 0.28, "below_conduction_band_eV": 0.01, "kind": "shallow donor"}]}, "ground_state": {"method": "r²SCAN", "program": "our DFT code", "energy_above_hull_meV_per_atom": 0, "magnetic_order": "none"}, "notes_on_the_results": {"notes": ["VASP then ran HSE06 on two of the defect's structures and on the perfect cell, with the atoms held. Those are the states that were stable in r²SCAN or might become so, and the hybrid hasn't tested any other charge. The valence-band top is the perfect cell's highest level, moved by r²SCAN's step from its k-point to the true top, and the gap of 0.3 eV is HSE06's by our DFT code.", "As the Fermi level rises through the gap, the defect's charge goes from +1 to 0. (+1/0) is shallow: no deeper state of its electron was found, and a hydrogen-like model with a calculated band mass of 0.61 free-electron masses binds it by roughly 0.012 eV. No negative state was found to be stable in the gap.", "Counting from the valence-band top, the study from r²SCAN's energies, in the same gap, has (+1/0) shallow, about 0.012 eV from the conduction-band bottom by a hydrogen-like model.", "At a charge of +1, it has 5 Si at 3.07 to 3.18 Å, 6 Mg at 3.31 to 3.55 Å and 2 Ca at 3.76 to 3.79 Å, where Ca had 5 Si at 3.08 to 3.20 Å, 6 Mg at 3.29 to 3.49 Å and 2 Ca at 3.74 Å.", "Where La has a partly filled d or f shell, its levels are less sure, since its structures and spins are r²SCAN's, and a hybrid too can misplace such a shell. At a charge of −1 the extra electrons spread widely from each of the search's usual starting structures that settled in PBEsol, whose conduction band lies too low. So four distorted starting structures were relaxed again at a k-point where that band lies 0.28 eV higher. None gave a settled structure with those electrons localised in the gap. A DX centre isn't ruled out.", "The remaining notes are on the crystal's structure and ground state.", "Learned potentials relaxed some other structures of this formula and put them higher, and DFT didn't calculate them, so one may still be lower.", "In r²SCAN, a gap as narrow as this crystal's is often half the real one, or less."]}, "run_times": {"this_property": ["Our DFT code, r²SCAN single point (12 atoms, 45 k-points): 5 s on 4 vCPUs (AMD EPYC).", "Our DFT code, HSE06 single point with band energies, 3 runs (12 atoms, 54 k-points): from 68 s (bands at 2 k-points) to 87 s (bands at 4 k-points) on 16 vCPUs (AMD EPYC), summing to 3.8 min.", "Our DFT code, r²SCAN single point with band energies (12 atoms, 72 k-points, bands at 4 k-points): 8 s on 4 vCPUs (AMD EPYC).", "Our DFT code, r²SCAN DFPT permittivity and Born charges with their ground state (12 atoms, 45 k-points): 84 s on 16 vCPUs (AMD EPYC).", "Our DFT code, r²SCAN DFPT Γ-point phonons with their ground state (12 atoms, 45 k-points): 5.2 min on 16 vCPUs (AMD EPYC).", "pydefect, finite-size charge corrections, 8 runs: 2 to 3 s each on 4 vCPUs, summing to 19 s.", "Its runs, timed or not, include those on the perfect crystal, and the semilocal search for the defect's structures."]}}